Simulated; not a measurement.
{"formula": "V2IrB2", "space_group": "Pnnm", "property": "vacancy", "of": {"defect": "Ir vacancy", "charge": 0}, "method": {"name": "r²SCAN supercell, relaxed in a fixed cell", "program": "dft", "known_error": "In 25 pure metals the vacancy's energy was 0.3 eV from the measured one on average and up to 1.1 eV off; no alloy or metallic compound was checked, and of magnetic compounds only two oxides, whose O vacancies were 0.3 and 0.9 eV too high."}, "notes": ["It is in a supercell of 80 atoms that repeats every 9.4 Å.", "In the compound the chemical potential of Ir is at most its element's, and wherever it is lower, the vacancy costs less by as much.", "The values leave out spin–orbit coupling."], "structure": {"cell": {"a": 7.134, "b": 9.226, "c": 3.074}, "sites": [["V", "4g", 0.0737, 0.1397, 0], ["V", "4g", 0.3153, 0.8677, 0], ["Ir", "4g", 0.1274, 0.6043, 0], ["B", "4g", 0.3755, 0.2678, 0], ["B", "4g", 0.3854, 0.4604, 0]], "relaxed_in": "r²SCAN", "starting_structure": "a calculated one from the Materials Project"}, "values": {"formation_energy_with_its_atom_put_in_its_element_eV": 2.73, "the_same_with_no_atom_moved_eV": 3.03, "element_as": "fcc Ir (space group Fm-3m)", "change_of_net_moment_muB": 0.0}, "ground_state": {"method": "r²SCAN", "program": "dft", "energy_above_hull_meV_per_atom": 50, "magnetic_order": "none"}, "notes_on_the_results": {"notes": ["Relaxing moves the nearest atoms: 3 B by 0.02 Å inwards on average.", "The vacancy is set against the supercell relaxed without it, which lies 0.04 eV under the undistorted crystal. A learned potential (PET-OMat) gave DFT its first guess. It finds the crystal itself ready to distort, as DFT does, so it didn't look for other minima, and one may be lower."]}, "run_times": {"this_property": ["The learned potential PET-OMat, relaxations of a supercell with a vacancy (79 atoms, 1 defect position): 45 s on 16 vCPUs (AMD EPYC).", "r²SCAN relaxation in a fixed cell, 2 runs (3×3×3 k-mesh): 99 s (80 atoms, 7 steps) and 2.2 min (79 atoms, 5 steps) on 16 vCPUs (Intel Xeon).", "r²SCAN single point, 6 runs: from 23 s (20 atoms, 768 k-points) to 6.7 min (80 atoms, 192 k-points) on 16 vCPUs (Intel Xeon), summing to 18 min.", "r²SCAN single point (20 atoms, 108 k-points): 21 s on 4 vCPUs (Intel Xeon).", "Together these used 6.1 vCPU-hours.", "Its runs, timed or not, include those on the perfect crystal, but not any shared ones behind its element's energy."]}}